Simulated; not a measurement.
{"formula": "Sc2MgGa2", "space_group": "P4/mbm", "property": "core-level binding energy in X-ray photoemission", "of": {"line": "Sc 2p3/2"}, "method": {"name": "HSE06 without the valence electrons' spin–orbit coupling, with a core electron lifted to the Fermi level on one atom in a supercell of 40 atoms, and the valence electrons relaxed (ΔSCF)", "program": "dft", "known_error": "In our tests without moments, this calculation in HSE06 missed 25 measured lines of B to Ti by 0.45 eV on average, mostly on the low side."}, "notes": ["The energies are the calculation's own, with no measured line to set their scale. In the supercell, the DFT code's search for a lower state of the electrons was off. Satellites, vibrations and surfaces are left out."], "values": {"binding_energy_from_the_fermi_level_eV": 398.21, "counted_from": "the Fermi level"}, "structure": {"cell": {"a": 7.135, "c": 3.907}, "sites": [["Sc", "4g", 0.1732, 0.6732, 0], ["Mg", "2b", 0, 0, 0.5], ["Ga", "4h", 0.3754, 0.8754, 0.5]], "relaxed_in": "r²SCAN", "starting_structure": "a measured one from the Crystallography Open Database"}, "ground_state": {"method": "r²SCAN", "program": "dft", "energy_above_hull_meV_per_atom": 0, "magnetic_order": "none"}, "run_times": {"this_property": ["HSE06 single point (10 atoms, 108 k-points): 25 s on 16 vCPUs (AMD EPYC).", "HSE06 ΔSCF core-level binding energy from a ground state and a spin-polarised core-hole run (40 atoms, 3×3×3 k-mesh): 57 min on 32 vCPUs (AMD EPYC).", "r²SCAN single point (10 atoms, 108 k-points): 8 s on 4 vCPUs (AMD EPYC).", "r²SCAN ΔSCF core-level binding energy from a ground state and a spin-polarised core-hole run, with its final state rejected (40 atoms, 3×3×3 k-mesh): 1.7 min on 16 vCPUs (AMD EPYC).", "Together these used 31 vCPU-hours."]}}